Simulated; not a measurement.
{"material": "amorphous SiO₂/largely crystalline HfO₂ with an oxide layer of 50% Be and 50% Mg", "family": "dipole layers between amorphous silica and largely crystalline hafnia", "design": {"dopant": "Mg", "codopant": "Be", "share": 50}, "added_cations_1e14_per_cm2": {"Be": 3.63, "Mg": 3.63}, "method": "Learned potentials made this structure. NEP89 quenched the two films, and PET-MAD relaxed them, and then, with every mass set to 25 u, melted the middle of the stack at 5000 K, held it at 3200 K for 4.5 ps, cooled it to 1400 K in 9 ps and then to 100 K, and relaxed it. r²SCAN at 500 eV (PAW, Γ point, dipole correction) then relaxed it for up to 12 steps, towards 0.12 eV/Å. Atoms tagged 0 stayed where the potentials put them, and those tagged 2 moved as one body. The undoped stacks' and crystalline oxides' values were calculated beforehand in the DFT code, with the same PAW files. A threshold shift is the vacuum step of a blank, which is the same stack with a layer of HfO₂, less this stack's.", "check_against_measurements": "This method missed its check: for six elements, differences between mean shifts were 0.32 V off, where 0.25 was allowed and predicting no change gives 0.44. That supports a large change's direction, and not its size. The other quantities are unchecked. No measured shift was compared for Be.", "limits": "There is no silicon channel, gate metal or fixed charge, and the layer was put at the interface by hand. The potentials have no explicit long-range electrostatics. PET-MAD's energies favour large dipoles more than r²SCAN's do, so it probably exaggerates differences between layers. The slab's free faces can set its gap. The melt's height is fixed by an assumed volume for each oxide, which the added thickness mostly repeats.", "note": "This is one small glass. Its step scatters from glass to glass by 0.6 to 1.2 V, depending on the layer, so only the mean of many is a prediction. A state's shares are as the DFT code divides it among the atoms, and another division would give other shares.", "zero_of_the_shifts": "The blank only adds HfO₂ to HfO₂, which should shift nothing, yet its vacuum step lies 0.26 ± 0.05 V from that of the stack with no layer, for an unknown cause. So the zero of these shifts is unsure by about that much, and those from the blank were mostly more negative than the measured ones. This layer's mean shift is negative from the blank and positive from the stack with no layer, so the calculation doesn't show which way it moves a threshold.", "threshold_shift_of_all_cells_V": {"mean": -0.134, "standard_error": 0.073, "cells": 125, "mean_from_the_stack_with_no_layer": 0.137}, "r2SCAN": {"vacuum_step_hafnia_less_silica_eV": -0.017, "slab_gap_eV": 3.996, "highest_filled_state_shares": {"Si": 0.0, "O": 0.95, "Hf": 0.02, "Be": 0.01, "Mg": 0.01}, "lowest_empty_state_shares": {"Si": 0.31, "O": 0.67, "Hf": 0.0, "Be": 0.0, "Mg": 0.02}, "threshold_shift_V": -1.224, "largest_force_left_eV_per_angstrom": 0.068, "dopants": {"Be": {"effective_coordination_number": 3.38, "oxygen_bond_angstrom": 1.602, "share_of_its_oxygens_on_Si": 0.31, "share_of_its_oxygens_on_Hf": 0.62}, "Mg": {"effective_coordination_number": 3.96, "oxygen_bond_angstrom": 1.984, "share_of_its_oxygens_on_Si": 0.62, "share_of_its_oxygens_on_Hf": 0.44}}, "Si_O_Si_bridges": 43, "oxygens_on_one_Si": 10, "O_O_bonds": 0}, "structure_from_the_learned_potentials": {"cell_angstrom": [10.5, 10.5, 28.0], "elements": "Si Si O O O O Si Si O Si Si Si O O Si O O O O O Si Si Si O Si Si O O Si Si O Si O O O O O Si Si O O O O O O O O O O O Si O Si O O O Si O O O Si O O O O O O O O Si Si O O O O O Hf Hf Hf O O O Hf O O O O O Hf O Hf O Hf O O O O Hf O O Hf O Hf Hf Hf O O Hf Hf O Hf O O O O O Hf O O O O O Hf Hf Hf O Hf O Hf O O O O O O Hf O O O O O Hf O Hf Be O O O Mg Be Be O Be Mg Mg O O O Mg O", "tags": "1110111010001000001010101001111100010000111001100100101001011110011001011121111112121222212121211222122211121122221211122121211222111122222211211111111111111111", "positions_angstrom": [[2.0, 0.801, 11.814], [8.19, 1.017, 9.412], [1.523, 5.773, 9.823], [2.651, 1.291, 7.437], [2.541, 9.835, 11.458], [8.174, 6.7, 12.453], [5.074, 7.797, 12.379], [8.625, 1.405, 6.328], [6.938, 5.273, 14.354], [2.862, 2.906, 7.368], [1.826, 6.92, 8.721], [10.411, 3.842, 6.278], [5.599, 6.232, 12.262], [6.499, 3.457, 7.601], [7.624, 4.631, 7.645], [4.256, 3.054, 6.446], [7.015, 5.874, 6.821], [8.949, 10.359, 5.905], [6.439, 8.709, 12.4], [7.37, 8.236, 5.78], [9.439, 0.239, 12.033], [3.783, 0.12, 7.475], [3.064, 3.065, 10.398], [3.461, 9.398, 6.444], [7.89, 8.191, 11.905], [7.291, 8.768, 8.986], [8.755, 1.414, 7.971], [5.78, 1.264, 13.124], [7.146, 0.971, 14.044], [8.326, 4.035, 10.455], [9.122, 9.162, 12.282], [0.474, 5.817, 13.928], [2.096, 7.242, 5.574], [6.136, 8.044, 8.096], [7.091, 1.838, 5.842], [0.547, 6.037, 12.289], [9.135, 4.276, 7.191], [0.604, 6.722, 6.062], [6.324, 7.329, 6.632], [3.176, 3.6, 8.826], [2.896, 1.427, 12.984], [0.461, 0.669, 12.383], [7.727, 2.454, 10.181], [7.843, 4.937, 9.209], [9.776, 2.42, 5.696], [7.708, 8.001, 10.307], [1.853, 8.288, 9.587], [1.421, 3.504, 6.861], [3.222, 7.095, 7.897], [9.916, 4.219, 10.712], [3.409, 7.758, 6.419], [8.639, 8.682, 8.027], [7.014, 5.624, 12.791], [4.869, 7.239, 5.91], [4.264, 8.125, 10.969], [10.0, 7.893, 5.797], [8.78, 8.806, 6.378], [2.162, 1.683, 10.45], [7.026, 10.352, 9.234], [7.39, 4.285, 11.817], [0.848, 5.02, 11.072], [0.67, 4.217, 14.091], [2.061, 3.967, 11.444], [5.224, 0.85, 7.25], [3.758, 9.966, 8.936], [8.328, 1.106, 12.832], [4.511, 2.933, 11.0], [0.204, 5.249, 5.441], [0.657, 6.54, 7.679], [3.163, 9.063, 10.18], [5.748, 2.313, 6.729], [9.308, 0.469, 10.42], [3.79, 3.711, 17.267], [6.055, 2.519, 18.816], [7.929, 2.492, 22.554], [8.999, 2.516, 18.57], [8.268, 5.718, 16.076], [5.24, 4.455, 18.412], [5.016, 7.738, 18.344], [1.701, 6.598, 14.628], [0.889, 0.669, 17.065], [2.679, 5.997, 22.547], [10.041, 7.592, 18.331], [10.371, 2.495, 22.496], [1.158, 2.604, 18.855], [7.931, 5.991, 22.548], [2.672, 9.496, 22.551], [10.324, 7.748, 20.54], [9.075, 7.744, 22.126], [1.101, 7.688, 17.087], [6.488, 9.492, 21.026], [6.62, 4.321, 16.847], [9.076, 0.741, 22.128], [1.205, 4.4, 16.757], [7.602, 4.239, 20.737], [8.63, 7.698, 16.598], [8.933, 9.356, 18.468], [3.823, 0.743, 22.126], [5.075, 0.742, 20.542], [7.604, 0.74, 20.74], [2.234, 2.502, 17.17], [5.075, 7.741, 20.539], [3.823, 7.745, 22.123], [3.825, 4.244, 22.128], [9.945, 0.598, 18.451], [6.275, 0.729, 16.971], [8.985, 5.774, 18.065], [1.239, 5.997, 21.02], [7.523, 9.443, 16.757], [6.263, 6.128, 18.927], [6.489, 5.991, 21.025], [7.603, 7.743, 20.738], [5.075, 4.242, 20.543], [10.326, 0.743, 20.54], [0.948, 9.503, 18.931], [10.372, 5.996, 22.493], [2.544, 6.108, 16.696], [5.936, 7.982, 16.505], [6.312, 9.417, 18.813], [2.353, 7.748, 20.732], [2.354, 0.746, 20.735], [3.424, 8.067, 16.323], [6.488, 2.489, 21.026], [7.599, 2.361, 16.993], [1.236, 9.497, 21.021], [3.759, 6.118, 18.336], [5.03, 0.547, 18.456], [10.367, 9.497, 22.496], [1.24, 2.496, 21.023], [2.678, 2.496, 22.552], [4.168, 3.144, 14.255], [9.312, 3.842, 16.303], [0.877, 5.925, 18.947], [4.267, 5.909, 15.632], [5.114, 9.492, 22.494], [9.076, 4.241, 22.124], [5.12, 2.492, 22.5], [5.121, 5.996, 22.499], [7.924, 9.492, 22.559], [2.354, 4.245, 20.737], [3.422, 0.909, 17.311], [10.255, 4.245, 18.372], [10.326, 4.242, 20.538], [2.201, 9.492, 17.28], [0.273, 3.646, 15.517], [4.334, 8.008, 13.795], [9.589, 6.121, 14.675], [7.309, 10.059, 14.797], [2.289, 3.173, 13.745], [4.356, 1.858, 13.498], [4.716, 7.456, 15.498], [3.77, 9.333, 18.617], [1.108, 0.715, 15.501], [5.324, 4.316, 15.211], [2.526, 8.355, 14.431], [1.791, 9.923, 15.192], [7.275, 2.286, 14.982], [8.772, 0.687, 16.771], [6.208, 2.517, 11.656], [1.291, 2.258, 15.327]]}, "structure_after_r2SCAN": {"cell_angstrom": [10.5, 10.5, 28.0], "elements": "Si Si O O O O Si Si O Si Si Si O O Si O O O O O Si Si Si O Si Si O O Si Si O Si O O O O O Si Si O O O O O O O O O O O Si O Si O O O Si O O O Si O O O O O O O O Si Si O O O O O Hf Hf Hf O O O Hf O O O O O Hf O Hf O Hf O O O O Hf O O Hf O Hf Hf Hf O O Hf Hf O Hf O O O O O Hf O O O O O Hf Hf Hf O Hf O Hf O O O O O O Hf O O O O O Hf O Hf Be O O O Mg Be Be O Be Mg Mg O O O Mg O", "tags": "1110111010001000001010101001111100010000111001100100101001011110011001011121111112121222212121211222122211121122221211122121211222111122222211211111111111111111", "positions_angstrom": [[2.005, 0.79, 11.772], [8.202, 1.001, 9.407], [1.58, 5.732, 9.773], [2.651, 1.291, 7.437], [2.544, 9.815, 11.44], [8.204, 6.687, 12.372], [5.108, 7.789, 12.269], [8.625, 1.405, 6.328], [6.918, 5.314, 14.252], [2.862, 2.906, 7.368], [1.826, 6.92, 8.721], [10.411, 3.842, 6.278], [5.631, 6.232, 12.113], [6.499, 3.457, 7.601], [7.624, 4.631, 7.645], [4.256, 3.054, 6.446], [7.015, 5.874, 6.821], [8.949, 10.359, 5.905], [6.465, 8.708, 12.312], [7.37, 8.236, 5.78], [9.458, 0.224, 11.96], [3.783, 0.12, 7.475], [3.075, 3.038, 10.378], [3.461, 9.398, 6.444], [7.927, 8.186, 11.864], [7.291, 8.768, 8.986], [8.755, 1.414, 7.971], [5.766, 1.231, 13.043], [7.159, 0.97, 13.924], [8.353, 4.013, 10.429], [9.163, 9.151, 12.237], [0.457, 5.875, 13.784], [2.096, 7.242, 5.574], [6.136, 8.044, 8.096], [7.091, 1.838, 5.842], [0.528, 6.104, 12.142], [9.135, 4.276, 7.191], [0.604, 6.722, 6.062], [6.324, 7.329, 6.632], [3.176, 3.6, 8.826], [2.912, 1.447, 12.901], [0.465, 0.678, 12.329], [7.754, 2.442, 10.152], [7.843, 4.937, 9.209], [9.776, 2.42, 5.696], [7.754, 7.98, 10.268], [1.831, 8.292, 9.571], [1.421, 3.504, 6.861], [3.222, 7.095, 7.897], [9.949, 4.182, 10.646], [3.409, 7.758, 6.419], [8.639, 8.682, 8.027], [7.026, 5.633, 12.697], [4.869, 7.239, 5.91], [4.284, 8.114, 10.873], [10.0, 7.893, 5.797], [8.78, 8.806, 6.378], [2.161, 1.665, 10.398], [7.026, 10.352, 9.234], [7.414, 4.271, 11.774], [0.862, 5.008, 11.015], [0.647, 4.271, 13.885], [2.077, 3.956, 11.417], [5.224, 0.85, 7.25], [3.758, 9.966, 8.936], [8.305, 1.106, 12.67], [4.531, 2.902, 10.946], [0.204, 5.249, 5.441], [0.657, 6.54, 7.679], [3.156, 9.053, 10.156], [5.748, 2.313, 6.729], [9.361, 0.426, 10.341], [3.883, 3.681, 17.053], [6.12, 2.562, 18.59], [7.989, 2.553, 22.312], [9.054, 2.571, 18.361], [8.261, 5.763, 15.944], [5.272, 4.514, 18.204], [5.023, 7.779, 18.131], [1.706, 6.636, 14.455], [0.895, 0.738, 16.818], [2.739, 6.058, 22.306], [10.056, 7.656, 18.125], [10.43, 2.556, 22.255], [1.234, 2.667, 18.615], [7.991, 6.052, 22.307], [2.732, 9.557, 22.31], [10.384, 7.809, 20.298], [9.135, 7.805, 21.885], [1.08, 7.788, 16.852], [6.548, 9.553, 20.785], [6.662, 4.367, 16.665], [9.136, 0.802, 21.887], [1.254, 4.438, 16.509], [7.662, 4.3, 20.496], [8.63, 7.739, 16.451], [8.966, 9.41, 18.293], [3.882, 0.804, 21.885], [5.134, 0.803, 20.3], [7.664, 0.801, 20.499], [2.28, 2.553, 16.918], [5.135, 7.802, 20.298], [3.882, 7.806, 21.882], [3.885, 4.305, 21.887], [9.986, 0.652, 18.236], [6.266, 0.785, 16.726], [9.039, 5.813, 17.898], [1.299, 6.058, 20.779], [7.532, 9.476, 16.615], [6.308, 6.192, 18.68], [6.549, 6.052, 20.784], [7.663, 7.804, 20.497], [5.134, 4.303, 20.302], [10.386, 0.804, 20.299], [0.991, 9.58, 18.698], [10.431, 6.057, 22.252], [2.484, 6.202, 16.568], [5.942, 7.999, 16.295], [6.342, 9.478, 18.563], [2.412, 7.808, 20.491], [2.414, 0.807, 20.494], [3.42, 8.121, 16.137], [6.548, 2.55, 20.785], [7.622, 2.404, 16.812], [1.296, 9.558, 20.78], [3.785, 6.146, 18.15], [5.045, 0.607, 18.219], [10.427, 9.558, 22.254], [1.299, 2.556, 20.782], [2.737, 2.557, 22.311], [4.198, 3.212, 14.057], [9.348, 3.89, 16.112], [0.979, 5.978, 18.664], [4.227, 5.944, 15.502], [5.173, 9.553, 22.253], [9.136, 4.301, 21.882], [5.179, 2.553, 22.259], [5.181, 6.057, 22.258], [7.984, 9.553, 22.318], [2.413, 4.306, 20.496], [3.436, 0.94, 17.061], [10.311, 4.283, 18.147], [10.385, 4.302, 20.297], [2.235, 9.581, 17.056], [0.288, 3.686, 15.31], [4.348, 7.997, 13.662], [9.587, 6.184, 14.541], [7.364, 10.055, 14.638], [2.312, 3.265, 13.554], [4.362, 1.872, 13.401], [4.697, 7.47, 15.329], [3.798, 9.396, 18.4], [1.128, 0.77, 15.265], [5.277, 4.372, 15.094], [2.532, 8.388, 14.243], [1.821, 9.983, 14.955], [7.33, 2.315, 14.798], [8.767, 0.72, 16.602], [6.226, 2.526, 11.635], [1.311, 2.311, 15.085]]}, "run_times": ["melt and quench of 2 cells with the learned potential PET-MAD, 64 runs (160 atoms): 2,148 to 7,943 s each on 4 vCPUs (AMD EPYC, Intel Xeon).", "r²SCAN relaxation, 126 runs (160 atoms): 101 to 791 s each on 16 vCPUs (AMD EPYC, Intel Xeon).", "HSE06 single point, 4 runs (160 atoms): 426 to 880 s each on 16 vCPUs (AMD EPYC, Intel Xeon)."]}